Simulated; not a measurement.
{"material": "amorphous Al₆₀La₃₃Mg₇ oxynitride with 21% N", "nominal_atomic_percent": {"Al": 25.8, "La": 14.19, "Mg": 3.01, "N": 11.97, "O": 45.03}, "how_its_cells_were_made": "The learned potential PET-MAD-S 1.6 cooled 6 melts of about 100 atoms (starting temperature 3500 to 4000 K) at 77 to 88 K/ps, with its pressure corrected to DFT's, to 45% of their starting temperature, and then to 300 K in a few ps. VASP, in r²SCAN+rVV10 without spin, then relaxed each glass's atoms and volume at 0 K. Springs kept the hot anions from pairing. So fast a quench leaves more disorder than a real glass has, and the composition may really crystallise or unmix.", "cell": "Number 5 of 6. One cell's values scatter about the glass's.", "atoms_in_the_cell": {"Al": 26, "La": 14, "Mg": 3, "N": 12, "O": 45}, "structure": {"method": "A learned potential's quench, last relaxed in r²SCAN+rVV10 by our DFT code.", "cubic_cell_side_angstrom": 10.949, "positions_angstrom": {"Al": [[4.91, 4.55, 6.39], [1.98, 4.72, 5.78], [4.61, 9.34, 2.34], [2.93, 4.84, 8.68], [9.46, 5.99, 10.52], [10.91, 1.83, 1.42], [4.1, 10.34, 7.97], [6.4, 4.15, 3.73], [7.52, 6.16, 5.92], [1.52, 5.45, 0.3], [2.42, 7.2, 2.87], [2.12, 2.5, 10.5], [2.48, 0.41, 1.78], [0.25, 8.95, 8.18], [2.51, 9.91, 4.65], [7.92, 6.53, 2.82], [6.67, 8.91, 7.47], [5.51, 6.92, 8.6], [4.54, 2.45, 8.66], [7.4, 8.93, 4.34], [8.55, 0.6, 1.01], [1.15, 10.69, 9.94], [8.13, 1.58, 3.78], [10.87, 0.36, 3.71], [9.01, 6.87, 8.0], [6.93, 0.77, 9.0]], "La": [[7.16, 8.87, 10.81], [10.5, 8.77, 1.1], [5.25, 0.27, 4.83], [3.31, 7.42, 6.53], [10.16, 2.79, 9.33], [10.77, 7.85, 5.12], [2.51, 3.3, 3.09], [9.25, 0.05, 6.4], [10.08, 3.75, 5.09], [5.42, 1.53, 1.13], [7.04, 4.51, 9.36], [4.69, 5.47, 1.12], [3.25, 8.57, 10.47], [1.63, 1.21, 6.89]], "Mg": [[0.23, 5.61, 2.65], [6.92, 2.74, 6.54], [9.02, 3.91, 1.86]], "N": [[3.54, 10.43, 6.21], [2.82, 2.94, 8.82], [4.61, 5.47, 7.97], [2.36, 5.51, 1.99], [6.6, 4.6, 5.57], [4.92, 8.67, 8.3], [9.75, 1.5, 4.53], [3.15, 2.02, 1.02], [7.11, 7.05, 7.59], [0.78, 10.34, 4.99], [3.52, 10.62, 3.15], [0.67, 1.36, 10.63]], "O": [[1.04, 3.95, 10.56], [8.91, 7.48, 9.8], [6.71, 9.54, 5.87], [1.22, 1.23, 2.73], [2.8, 5.98, 10.13], [0.86, 5.48, 4.66], [7.51, 7.18, 4.46], [10.43, 2.31, 7.13], [9.24, 2.23, 0.73], [7.88, 3.27, 3.36], [10.9, 6.25, 0.54], [7.41, 0.72, 2.43], [8.99, 10.1, 0.08], [3.83, 7.78, 1.89], [7.12, 0.76, 10.71], [0.18, 10.74, 8.23], [7.49, 10.18, 8.37], [5.77, 6.67, 10.34], [9.06, 9.47, 4.47], [9.31, 5.54, 3.12], [1.67, 3.03, 5.38], [9.23, 5.99, 6.32], [8.29, 4.89, 0.3], [8.22, 7.83, 1.71], [0.71, 7.63, 2.82], [1.88, 5.38, 7.37], [5.42, 3.15, 10.11], [9.73, 8.42, 7.38], [7.23, 1.35, 5.31], [7.66, 2.25, 8.31], [2.75, 8.09, 4.4], [0.03, 3.5, 2.33], [10.1, 0.21, 2.07], [0.76, 8.84, 9.86], [5.17, 0.75, 8.57], [5.03, 3.24, 3.03], [4.98, 9.87, 0.69], [1.38, 8.2, 7.09], [1.87, 10.07, 0.73], [6.44, 5.56, 2.62], [6.02, 9.32, 3.36], [9.44, 5.22, 8.88], [2.75, 10.56, 9.08], [3.64, 5.06, 5.27], [5.01, 2.86, 6.98]]}}, "density": {"method": "The volume that VASP's r²SCAN+rVV10 gave after the learned potential's quench.", "known_error": "It was 4% from the measured density (root mean square) in 45 oxide glasses and dense films.", "g_per_cm3": 4.56}, "thermal_conductivity": {"method": "Calculated by the harmonic theory of Allen and Feldman, in r²SCAN+rVV10 without spin, by our plane-wave PAW DFT code. That relaxed the cell's atoms again at its volume, to 0.003 eV/Å, and found its force constants by perturbation theory, at 500 eV and Γ. They were interpolated to 4×4×4 wavevectors, with the long-ranged forces of the Born charges. A mode's diffusivity sums its couplings to the others by the heat flux, and we gave that sum's delta function a Gaussian's standard deviation of 1.2 meV, which is four spacings of the lower half of the modes. The modes have Bose–Einstein statistics, and the structure is frozen at every temperature. Anharmonicity, the long free paths of sound waves, any electrons' heat and a film's interfaces are left out.", "known_error": "It usually reads low, and it failed its check on films. For about 55 bulk oxide glasses at room temperature, it gave a median 0.8 of the measured value, and 0.65 to 1.1 for eight in ten. About a quarter of those were measured as diffusivities, which we multiplied by our own heat capacities. For 19 oxide and nitride films the median was 0.8 too, but that range was 0.5 to 1.6, and it predicted the changes between one laboratory's films no better than assuming none. In–Zn and In–Ga–Zn oxides read 0.45 to 0.75, and no oxide of Hf or Zr could be checked. Other temperatures are nearly unchecked, and the cold values can be much lower still, as Si₃N₄'s was at 100 K.", "at_300_k_w_per_m_k": 0.91, "along_x_y_and_z_at_300_k_w_per_m_k": [0.917, 0.905, 0.909], "by_temperature_w_per_m_k": {"100 K": 0.389, "150 K": 0.582, "200 K": 0.728, "250 K": 0.834, "300 K": 0.91, "400 K": 1.01, "500 K": 1.06, "600 K": 1.09}}, "dielectric_response": {"method": "Perturbation theory in r²SCAN+rVV10 by our DFT code, on a shifted 2×2×2 mesh, with the ions' part from the harmonic modes at Γ. One soft mode can dominate that part in a cell.", "known_error": "These weren't themselves checked against measurements. In 356 oxide cells both constants were a median 2% above those of a method in VASP, whose static constant erred by about 25% against measured oxides. That one was 1.6 to 1.8 times too high for five of nine films with much La or Zr, and only 0.4 to 0.6 of the four highest measured constants, those of Nb₂O₅, SrTa₂O₆, LaLuO₃ and a bismuth borate.", "electronic_dielectric_constant": 3.81, "static_dielectric_constant": 16.5, "mean_born_charges_e": {"Al": 2.61, "La": 3.97, "Mg": 2.0, "N": -2.55, "O": -2.2}}, "run_times": ["r²SCAN+rVV10 relaxation, perturbation theory with a field and Allen–Feldman sums in our DFT code (100 atoms): 397 s on 16 vCPUs (AMD EPYC)."]}